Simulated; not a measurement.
{"formula": "La2ScZrP4", "space_group": "P2/m", "property": "Bader charges", "method": {"name": "r²SCAN, with Bader's analysis of the density", "program": "our DFT code", "known_error": "In our tests on over 100 crystals, our DFT code's and VASP's mean charges of an element differed by 0.01 e in the median, and by about 0.3 e at most, in perchlorates, where our DFT code's match a calculation with all the electrons."}, "notes": ["A Bader charge is not an oxidation state: in a salt it's usually smaller, and in an alloy it also counts how the atoms share the space.", "Our own script averages the atoms' charges, and gives any maximum of the density on a bond between two like atoms of a non-metal or metalloid to those atoms.", "Electrons between the atoms, as in an electride, count as an atom's unless the density has a maximum there."], "structure": {"cell": {"a": 6.913, "b": 3.99, "c": 6.987, "beta": 109.2}, "sites": [["La", "1a", 0, 0, 0], ["La", "1e", 0.5, 0.5, 0], ["Sc", "1f", 0, 0.5, 0.5], ["Zr", "1g", 0.5, 0, 0.5], ["P", "2m", 0.2414, 0, 0.7187], ["P", "2n", 0.2617, 0.5, 0.2811]], "relaxed_in": "r²SCAN", "starting_structure": "a calculated one from the Alexandria database"}, "values": {"mean_charges_e": {"La": 1.62, "Sc": 1.72, "Zr": 1.87, "P": -1.7}, "mean_basin_volumes_Å3": {"La": 21.4, "Sc": 11.2, "Zr": 14.3, "P": 28.4}}, "ground_state": {"method": "r²SCAN", "program": "our DFT code", "energy_above_hull_meV_per_atom": 42, "magnetic_order": "none"}, "run_times": {"this_property": ["Our DFT code, r²SCAN single point with Bader charges (8 atoms, 480 k-points): 12 s on 16 vCPUs (AMD EPYC)."]}}